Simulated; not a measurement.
{"formula": "Ge", "space_group": "Fd-3m", "property": "the optical frequencies, with the atoms that move in each", "method": {"name": "lattice dynamics at Γ, starting from the crystal as relaxed in revTPSS", "program": "VASP 6.6.1", "run_in": "revTPSS", "as_run": ["VASP calculated the vibrations at Γ from displacements in revTPSS, for the relaxed crystal."], "in_general": "The harmonic frequencies at the zone centre of the primitive cell are calculated in the ground state's own method and magnetic order, for a metal or an insulator. They leave out the longitudinal shift, anharmonicity and the rest of the zone, so they can't show that a crystal is stable. Against 15 or more crystals' measurements, r²SCAN's and HSE06's highest frequency was typically 2 or 3% off, more if soft. Our DFT code gives the force constants, or VASP the forces on displaced atoms, from which our own scripts take them. The scripts impose the crystal's symmetry and the acoustic sum rule, and find the modes."}, "notes": ["VASP calculated the vibrations at Γ from displacements in revTPSS, for the relaxed crystal."], "structure": {"origin_choice": 2, "cell": {"a": 5.677}, "sites": [["Ge", "8a", 0.125, 0.125, 0.125]], "relaxed_in": "revTPSS", "starting_structure": "a measured one from the Crystallography Open Database"}, "values": {"lowest_optical_vibration_at_Γ_in_cm⁻¹": 292, "highest_vibration_at_Γ_without_the_longitudinal_shift_in_cm⁻¹": 292}, "notes_on_the_results": {"notes": ["Optical vibrations at Γ in cm⁻¹: 292 (×3).", "The root mean square of all the frequencies at Γ, with the three acoustic ones as zero, is 207 cm⁻¹."]}, "run_times": {"this_calculation": ["VASP, revTPSS forces in one displaced cell for Γ phonons (2 atoms, 9×9×9 k-mesh): 1.7 min on 16 vCPUs (AMD EPYC)."]}}